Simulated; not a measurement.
{"material": "Hf0.5Zr0.5O2 with Ga on 6.25% of the cation sites and compensating vacancies on 1.56% of the O sites, as a (111) film at -3% biaxial strain", "series": ["Hf0.5Zr0.5O2 with 2 X on cation sites and 1 anion vacancy, in a cell of 32 formula units, as a (111) film at -3% strain: the element X changes", "Hf0.5Zr0.5O2 with 2 Ga on cation sites and 1 anion vacancy, in a cell of 32 formula units, as a (111) film: the strain changes", "Fluorite oxides with 2 Ga on cation sites and 1 anion vacancy, in a cell of 32 formula units, as a (111) film at -3% strain: the host changes"], "method": "Plane-wave PAW DFT in our DFT code, with static nuclei, in a neutral periodic cell of 32 formula units, Hf15Zr15Ga2O63. Structures were searched with the learned potential PET-MAD, which also proposed the steps, and relaxed on r²SCAN+rVV10's forces at the k-point (¼, ¼, ¼). Values in r²SCAN, PBEsol and LDA are each relaxed again in that functional, on its own lattice, and HSE06's are single points on the r²SCAN+rVV10 structures. Energies, gaps and charges are taken on four k-points that include Γ, after a search for lower electronic states, which also tries spin in the main method, and in the others if the gap is narrow. A gap is between the last filled and the first empty level there, a defect's included. The smooth cutoff is centred at 570 eV, or 510 eV in HSE06. The film is a bulk cell with no surfaces, whose plane is held at this strain from the same composition's stress-free polar phase (positive is tensile). It can stretch and shear out of that plane. The polar phase's long axis is a, its polar and spacer layers alternate along b, and its polar axis is c. Space groups are those of the pure oxides. Each phase was tested for a plateau by relaxing its atoms further, towards 0.001 eV/Å, and then its cell if they moved, and any fall of over 0.5 meV per formula unit was kept. The cations are in one fixed quasi-random arrangement. Coordinations are Hoppe's effective ones, with their weighted bond lengths. PET-MAD tried each compensating vacancy or guest anion on each site in turn, separately in each stress-free phase. The search for the tetragonal phase leans against forms in which Hf and Zr lose their eighth bond, and of two searches for a sevenfold phase, one that keeps it whole is preferred to one that half collapses. Each rival phase is clamped to the same plane, in the lowest of the orientations that fit it best. The polar phase has the film's named orientation, and is listed again in its own lowest one, which is the fair match for its rivals. Lattices are in the first one's axes. The orientations that are tried follow the pure phase's shape and symmetry, so with dopants or vacancies an untried one can lie lower. The other methods keep the main one's orientations, which needn't be their lowest, as the functionals differ in how far they favour a denser one. A phase that wasn't found may last in an orientation that fits less well. Two cells' levels are lined up by the mean electrostatic potential at their O atoms. There is no vibrational, surface or interface energy.", "known_errors": ["The checks against measurements give mean differences, for r²SCAN+rVV10 unless another method is named. Our marks were set beforehand. A value's is in brackets, and changes between compositions or stresses have to be within 50% of their size, with 80% going the right way.", "The polar phase's lattice constants, against measured ones of HfO2 with Ce, Y or Zr and of ZrO2: 0.6% off on 16 values (mark 1%). This met our marks.", "The HSE06 gap, against a film of Hf0.5Zr0.5O2: 6% too high on 1 value (mark 10%). This met our marks.", "The tetragonal phase's energy over the monoclinic's at 0 K, against the heats of that change in hot HfO2 and ZrO2: 28% too high on 2 values (mark 30%); the change is 98% off. This missed our marks.", "Whether the dopants with which one lab found a high remanent polarisation (Y, La, Sr, Ba, Nd, Sm and Er) favour polar over monoclinic HfO2, at 6.25%, more than those with a low one (Al, Ga, In, Mg, Co and Ni): 42 of 42 pairs go the right way. This met our marks. The order within either group wasn't tested.", "Which way HfO2's phases move with more Y, Sr, Ba, Mg or Ce, against experiment: 5 of 6 go the right way. This met our marks. The wrong one is Mg's.", "Other dopants weren't checked, nor the effects of vacancies or strain.", "VASP's r²SCAN+rVV10 differs by 6% on 23 energies (of 36 meV per formula unit on average).", "In undoped crystals, on 33 energies (of 47 meV per formula unit on average), the differences from the RPA are 6% for r²SCAN+rVV10, 33% for r²SCAN, 13% for PBEsol, 35% for LDA and 50% for HSE06.", "A doped cell's stress-free phases are searched twice, the second time harder. So a lower form may remain.", "Another quasi-random arrangement of the dopants changed 84 energies between phases by 24% on average, and 28 meV per formula unit at most."], "doubts": ["Some of these results are doubtful; see the notes after them."], "energy_over_the_antipolar_phase_meV_per_formula_unit": {"tetragonal (P4₂/nmc)": {"r²SCAN+rVV10": -41.2, "r²SCAN": -47.0, "PBEsol": -46.5, "LDA": -46.9, "HSE06": -61.6, "methods_agree_on_the_sign": "yes"}}, "lowest_of_these": {"r²SCAN+rVV10": "tetragonal", "r²SCAN": "tetragonal", "PBEsol": "tetragonal", "LDA": "tetragonal", "HSE06": "tetragonal", "note": "In r²SCAN+rVV10 a cell that isn't counted as its phase lies lower still: the polar start's end, the monoclinic start's end and the best-oriented polar start's end."}, "phases": {"polar orthorhombic (Pca2₁)": {"search": "PET-MAD relaxed 1 start, of which 0 kept this phase, and r²SCAN+rVV10 refined 1.", "not_found": "In r²SCAN+rVV10 it relaxed to a structure nearer to the tetragonal phase. It ended 0.31 Å rms from the pure tetragonal phase, with 0 atoms over 0.7 Å from its sites, and 20% of the way to the polar phase. That end lies at -45.5 meV per formula unit from the antipolar phase."}, "monoclinic (P2₁/c)": {"search": "PET-MAD relaxed 2 starts, of which 0 kept this phase, and r²SCAN+rVV10 refined 1.", "not_found": "In r²SCAN+rVV10 it relaxed to a structure nearer to the tetragonal phase. It ended 0.36 Å rms from the pure tetragonal phase, with 3 atoms over 0.7 Å from its sites, and 43% of the way to the monoclinic phase. That end lies at -55.1 meV per formula unit from the antipolar phase."}, "antipolar orthorhombic (Pbca)": {"search": "PET-MAD relaxed 21 starts, of which 21 kept this phase, and r²SCAN+rVV10 refined 4.", "r²SCAN+rVV10": {"a_b_c_A": [5.174, 5.019, 4.947], "angles_deg": [87.9, 88.6, 87.4], "volume_per_cation_site_A3": 32.06, "by_element": {"Ga": {"coordination": 5.4, "bond_A": 1.993, "bader_charge_e": 2.01}, "Hf": {"coordination": 6.8, "bond_A": 2.112, "bader_charge_e": 2.72}, "Zr": {"coordination": 6.7, "bond_A": 2.12, "bader_charge_e": 2.68}, "O": {"coordination": 3.4, "bond_A": 2.107, "bader_charge_e": -1.35}}, "mean_stress_in_the_plane_GPa": -12.1}, "r²SCAN": {"a_b_c_A": [5.188, 5.037, 4.961], "angles_deg": [87.8, 88.6, 87.4]}, "PBEsol": {"a_b_c_A": [5.169, 5.016, 4.943], "angles_deg": [87.9, 88.5, 87.4]}, "LDA": {"a_b_c_A": [5.125, 4.971, 4.904], "angles_deg": [88.0, 88.4, 87.4]}, "gap_eV": {"r²SCAN+rVV10": 3.81, "r²SCAN": 3.85, "PBEsol": 3.42, "LDA": 3.42, "HSE06": 4.97}, "lowest_sites_found": [{"what": "anion vacancy", "bonded_sites": ["Ga", "Zr", "Zr"], "nearest_dopant_A": 2.1}]}, "tetragonal (P4₂/nmc)": {"search": "PET-MAD relaxed 19 starts, of which 17 kept this phase, and r²SCAN+rVV10 refined 2.", "r²SCAN+rVV10": {"a_b_c_A": [5.258, 5.07, 5.081], "angles_deg": [85.9, 86.2, 86.0], "volume_per_cation_site_A3": 33.63, "by_element": {"Ga": {"coordination": 4.1, "bond_A": 1.906, "bader_charge_e": 2.0}, "Hf": {"coordination": 6.3, "bond_A": 2.117, "bader_charge_e": 2.72}, "Zr": {"coordination": 6.3, "bond_A": 2.132, "bader_charge_e": 2.68}, "O": {"coordination": 3.1, "bond_A": 2.111, "bader_charge_e": -1.35}}, "mean_stress_in_the_plane_GPa": 0.0, "rms_shift_from_the_pure_phase_A": 0.24, "share_of_Hf_and_Zr_with_eight_bonds_of_those_that_vacancies_allow": 0.08}, "r²SCAN": {"a_b_c_A": [5.291, 5.089, 5.097], "angles_deg": [85.8, 86.1, 85.8]}, "PBEsol": {"a_b_c_A": [5.255, 5.076, 5.086], "angles_deg": [85.7, 86.1, 85.9]}, "LDA": {"a_b_c_A": [5.183, 5.026, 5.039], "angles_deg": [85.9, 86.4, 86.2]}, "gap_eV": {"r²SCAN+rVV10": 4.52, "r²SCAN": 4.52, "PBEsol": 3.97, "LDA": 4.01, "HSE06": 5.67}, "lowest_sites_found": [{"what": "anion vacancy", "bonded_sites": ["Ga", "Hf", "Hf"], "nearest_dopant_A": 2.3}]}, "best-oriented polar": {"search": "PET-MAD relaxed 6 starts, of which 0 kept this phase, and r²SCAN+rVV10 refined 1.", "not_found": "In r²SCAN+rVV10 it relaxed to a structure nearer to the tetragonal phase. It ended 0.31 Å rms from the pure tetragonal phase, with 0 atoms over 0.7 Å from its sites, and 19% of the way to the polar phase. That end lies at -45.6 meV per formula unit from the antipolar phase."}, "non-polar orthorhombic (Pbcn)": {"not_found": "It wasn't found without stress, so it wasn't tried as a film."}}, "r²SCAN+rVV10_structure_of_the_polar_start's_end": {"cell_A": [[10.416, 0.413, 0.362], [0.244, 10.165, 0.362], [0.244, 0.413, 10.179]], "fractional_positions": {"Ga": "0.9750 0.9728 0.9922; 0.2674 0.5112 0.2837", "Hf": "0.9931 0.9756 0.4845; 0.9913 0.2141 0.7385; 0.9981 0.4802 0.4873; 0.9966 0.7283 0.2416; 0.2571 0.2755 0.5293; 0.2440 0.7527 0.5167; 0.4998 0.2538 0.2704; 0.4942 0.2508 0.7690; 0.5030 0.5035 0.0192; 0.4993 0.5001 0.5178; 0.4975 0.7520 0.2666; 0.7500 0.9879 0.7546; 0.7569 0.2349 0.0003; 0.7580 0.2347 0.5032; 0.7576 0.7394 0.0028", "Zr": "0.9920 0.2218 0.2325; 0.9936 0.4744 0.9890; 0.9880 0.7232 0.7400; 0.2586 0.0223 0.2817; 0.2635 0.0221 0.7674; 0.2619 0.2748 0.0399; 0.2586 0.5159 0.7846; 0.2616 0.7506 0.0423; 0.4867 0.0010 0.0144; 0.4924 0.9979 0.5138; 0.4911 0.7489 0.7630; 0.7491 0.9890 0.2540; 0.7571 0.4884 0.2548; 0.7534 0.4857 0.7533; 0.7551 0.7351 0.5020", "O": "0.1592 0.1263 0.1369; 0.0935 0.1222 0.3818; 0.1570 0.1287 0.6337; 0.0876 0.0634 0.8684; 0.0940 0.3681 0.1316; 0.1675 0.3978 0.3906; 0.0887 0.3627 0.6292; 0.1581 0.3728 0.8894; 0.1673 0.6239 0.1725; 0.0822 0.6462 0.4115; 0.1535 0.6205 0.6486; 0.0995 0.6307 0.8944; 0.0874 0.8529 0.0871; 0.1527 0.8789 0.3774; 0.0904 0.8641 0.6286; 0.4066 0.1408 0.1483; 0.3495 0.1345 0.4011; 0.4028 0.1323 0.6496; 0.3444 0.1382 0.8970; 0.3500 0.3945 0.1616; 0.4168 0.3693 0.4158; 0.3457 0.3804 0.6577; 0.4088 0.3821 0.9086; 0.4152 0.6465 0.1366; 0.3491 0.6228 0.3899; 0.4001 0.6330 0.6429; 0.3527 0.6313 0.8989; 0.3420 0.8870 0.1487; 0.3993 0.8772 0.3991; 0.3397 0.8789 0.6437; 0.3795 0.8824 0.8975; 0.6615 0.1582 0.1660; 0.5973 0.1468 0.4165; 0.6556 0.1515 0.6646; 0.5894 0.1533 0.9210; 0.5910 0.4111 0.1786; 0.6652 0.3993 0.4225; 0.5873 0.4065 0.6780; 0.6626 0.4014 0.9229; 0.6622 0.6540 0.1633; 0.5935 0.6487 0.4144; 0.6538 0.6488 0.6610; 0.5954 0.6540 0.9142; 0.5829 0.9119 0.1718; 0.6536 0.8942 0.4158; 0.5845 0.9065 0.6736; 0.6520 0.8994 0.9171; 0.9038 0.0998 0.1092; 0.8485 0.1111 0.3699; 0.9015 0.1024 0.6168; 0.8391 0.1159 0.8638; 0.8463 0.3581 0.1239; 0.9095 0.3570 0.3706; 0.8433 0.3527 0.6295; 0.9080 0.3511 0.8717; 0.9091 0.6060 0.1237; 0.8498 0.6115 0.3727; 0.8981 0.6011 0.6252; 0.8487 0.6089 0.8761; 0.8385 0.8560 0.1325; 0.9002 0.8606 0.3705; 0.8409 0.8576 0.6282; 0.9029 0.8595 0.8756"}}, "notes_on_the_results": {"doubts": ["The cell that is listed as tetragonal is so only on average. It has distorted with the cell's own period, and only 8% of the Hf and Zr that could have eight bonds keep them. An undistorted tetragonal phase would lie higher."]}, "run_times": ["one phase's search with PET-MAD, and its r²SCAN+rVV10 relaxations in our DFT code, 5 runs (95 atoms): 739 to 1,706 s each on 4 vCPUs (AMD EPYC).", "one phase's search with PET-MAD, and its r²SCAN+rVV10 relaxations in our DFT code, 5 runs (95 atoms): 730 to 2,903 s each on 8 vCPUs (AMD EPYC).", "tighter r²SCAN+rVV10 relaxations of the phases in our DFT code, 3 runs (95 atoms): 112 to 196 s each on 8 vCPUs (Intel Xeon).", "one phase's r²SCAN+rVV10 relaxations in our DFT code as a clamped film, with starts and steps from PET-MAD, 5 runs (95 atoms): 219 to 499 s each on 8 vCPUs (AMD EPYC).", "r²SCAN+rVV10 single points in our DFT code, with a search for lower electronic states and Bader charges (95 atoms): 597 s on 8 vCPUs (AMD EPYC).", "the phases, bands and saddle relaxed again in r²SCAN, in our DFT code, with steps from PET-MAD (95 atoms): 306 s on 8 vCPUs (Intel Xeon).", "tighter r²SCAN relaxations of the phases in our DFT code (95 atoms): 96 s on 8 vCPUs (AMD EPYC).", "r²SCAN single points in our DFT code, with a search for lower electronic states (95 atoms): 220 s on 8 vCPUs (AMD EPYC).", "the phases, bands and saddle relaxed again in PBEsol, in our DFT code, with steps from PET-MAD (95 atoms): 160 s on 8 vCPUs (AMD EPYC).", "tighter PBEsol relaxations of the phases in our DFT code (95 atoms): 154 s on 8 vCPUs (Intel Xeon).", "PBEsol single points in our DFT code, with a search for lower electronic states (95 atoms): 57 s on 8 vCPUs (AMD EPYC).", "the phases, bands and saddle relaxed again in LDA, in our DFT code, with steps from PET-MAD (95 atoms): 350 s on 8 vCPUs (Intel Xeon).", "tighter LDA relaxations of the phases in our DFT code (95 atoms): 60 s on 8 vCPUs (AMD EPYC).", "LDA single points in our DFT code, with a search for lower electronic states (95 atoms): 35 s on 8 vCPUs (AMD EPYC).", "HSE06 single points in our DFT code, with a search for lower electronic states (95 atoms): 21 s on one H100."]}